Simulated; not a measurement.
{"formula": "SrB4O7", "space_group": "Pmn2_1", "property": "electronic permittivity and Born charges", "method": {"name": "HSE06 perturbation theory, with the ions held, on the structure from r²SCAN", "program": "dft", "known_error": "In our tests of HSE06 on 19 crystals without moments, the electronic permittivity was typically 2% from the measured one, and at worst 35% too low."}, "notes": ["The indices and the reflectance, at normal incidence, hold well below the gap and above the vibrations, and the polarisability is by Clausius and Mossotti's relation. A single permittivity is a mean over directions, and the single index and the reflectance follow from the mean electronic permittivity. The principal indices are listed lowest first, and the birefringence is their spread.", "Tensors have x along a and y in the plane of a and b, and a Born tensor is that of the atom at its site's listed position, with a row for each direction of the field. An element's sites are numbered in the structure's order.", "The structure's stability wasn't tested in HSE06.", "The remaining notes are on the crystal's structure and ground state.", "The gap in r²SCAN is typically 20 to 30% too narrow, by our tests."], "values": {"electronic_permittivity": 2.98, "refractive_index": 1.73, "principal_refractive_indices": [1.724, 1.726, 1.728], "birefringence": 0.004, "reflectance_below_the_gap": 0.071, "electronic_polarisability_Å3_per_formula_unit": 9.54, "electronic_permittivity_tensor": [[2.97, 0, 0], [0, 2.98, 0], [0, 0, 2.98]], "born_charges_e": [{"site": "Sr", "mean": 2.61, "tensor": [[2.61, 0, 0], [0, 2.64, -0.02], [0, -0.03, 2.58]]}, {"site": "B1", "mean": 2.53, "tensor": [[2.62, -0.12, -0.2], [0.06, 2.56, -0.06], [0.05, 0.03, 2.42]]}, {"site": "B2", "mean": 2.5, "tensor": [[2.49, -0.06, 0.09], [-0.22, 2.44, -0.08], [-0.1, 0, 2.57]]}, {"site": "O1", "mean": -1.81, "tensor": [[-2.66, 0, 0], [0, -1.41, -0.13], [0, -0.13, -1.36]]}, {"site": "O2", "mean": -1.78, "tensor": [[-1.8, -0.18, 0.42], [-0.21, -1.46, 0.31], [0.42, 0.24, -2.09]]}, {"site": "O3", "mean": -1.84, "tensor": [[-1.82, 0.49, 0.13], [0.59, -2.28, 0.11], [0.03, 0.12, -1.41]]}, {"site": "O4", "mean": -1.82, "tensor": [[-1.47, -0.37, -0.3], [-0.37, -1.88, 0.21], [-0.35, 0.12, -2.09]]}]}, "measured": ["Measured: refractive index 1.7377 (at 589 nm, greatest principal value).", "Measured: refractive index 1.7353 (at 589 nm, middle principal value)."], "structure": {"cell": {"a": 10.719, "b": 4.429, "c": 4.238}, "sites": [["Sr", "2a", 0, 0.2115, 0], ["B", "4b", 0.1217, 0.674, 0.4704], ["B", "4b", 0.249, 0.8218, 0.9952], ["O", "2a", 0, 0.7723, 0.5761], ["O", "4b", 0.1355, 0.7264, 0.1342], ["O", "4b", 0.1414, 0.357, 0.5418], ["O", "4b", 0.2223, 0.868, 0.6381]], "relaxed_in": "r²SCAN", "starting_structure": "a measured one from the Crystallography Open Database"}, "ground_state": {"method": "r²SCAN", "program": "dft", "energy_above_hull_meV_per_atom": 0, "magnetic_order": "none"}, "run_times": {"this_property": ["HSE06 single point (24 atoms, 18 k-points): 34 s on 16 vCPUs (AMD EPYC).", "HSE06 DFPT permittivity and Born charges with their ground state (24 atoms, 18 k-points): 4.0 min on 16 vCPUs (AMD EPYC).", "Together these used 74 vCPU-minutes."]}}